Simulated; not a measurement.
{"formula": "VRh6Zn", "space_group": "P4/mmm", "property": "magnetic ground state among collinear orders", "method": {"name": "r²SCAN", "program": "dft", "known_error": "On metals of V to Ni other than oxides and halides in our tests, it told rightly whether a magnet has a net moment or is an antiferromagnet in 82 of 96, made strong magnets' net moments 14% too large on average, and gave moments to 13 of 22 that have no magnetic order. Its competing phases and elements may have used any of our builds. Put on one zero, their energies agreed within 0.13 meV per atom in nine of ten, but about one magnetic run in fifty ended in another state."}, "structure": {"cell": {"a": 3.781, "c": 7.584}, "sites": [["V", "1a", 0, 0, 0], ["Rh", "1c", 0.5, 0.5, 0], ["Rh", "1d", 0.5, 0.5, 0.5], ["Rh", "4i", 0, 0.5, 0.2428], ["Zn", "1b", 0, 0, 0.5]], "relaxed_in": "r²SCAN", "starting_structure": "a calculated one from the Alexandria database"}, "values": {"magnetic_order": "none", "kind_of_order_is_decided_in_this_method": true, "net_moment_μB_per_formula_unit": 0.0}, "ground_state": {"method": "r²SCAN", "program": "dft", "energy_above_hull_meV_per_atom": 28}, "notes_on_the_results": {"notes": ["No lower state came from starting with parallel or opposed spins."]}}